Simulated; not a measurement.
{"formula": "PbCO3", "space_group": "Pnma", "property": "band gap", "method": {"name": "HSE06, without phonons or spin–orbit coupling, but for the values that name the coupling", "program": "dft", "known_error": "In our tests on 56 compounds of Tl, Pb or Bi, HSE06 without spin–orbit coupling missed the measured gap by 0.5 eV on average, and was usually too wide."}, "notes": ["HSE06's band edges were sought on its k-mesh, at points where the ground state's bands lie at or near their edges, and where its own levels pointed to a narrower gap. So a place that symmetry doesn't fix is usually taken from those bands, and is only rough.", "The change that spin–orbit coupling makes to the gap is from HSE06 made self-consistent with it.", "In our tests on 16 gaps under 4 eV, HSE06 with the coupling was 0.2 eV narrower than measured on average, and it can be 1 eV narrower in an ionic crystal.", "Coordinates of k are in the reciprocal axes of the conventional cell."], "values": {"band_gap_eV": 4.63, "gap_type": "indirect", "valence_top_at": "near k = (0, 0.25, 0)", "conduction_bottom_at": "Γ", "least_direct_gap_eV": 4.71, "least_direct_gap_at": "Γ", "band_gap_with_spin_orbit_eV": 4.36, "least_direct_gap_with_spin_orbit_eV": 4.44}, "measured": ["Measured: band gap 4.4 eV."], "structure": {"cell": {"a": 6.094, "b": 5.189, "c": 8.529}, "sites": [["Pb", "4c", 0.2459, 0.25, 0.0831], ["C", "4c", 0.0886, 0.25, 0.7397], ["O", "4c", 0.097, 0.25, 0.5888], ["O", "8d", 0.0906, 0.0351, 0.8155]], "relaxed_in": "r²SCAN", "starting_structure": "a calculated one from the Materials Project"}, "ground_state": {"method": "r²SCAN", "program": "dft", "energy_above_hull_meV_per_atom": 0, "band_gap_eV": 3.82, "band_gap_with_spin_orbit_eV": 3.55, "magnetic_order": "none"}, "notes_on_the_results": {"notes": ["At their nearest, the two edges' k-points lie 0.30 Å⁻¹ apart.", "The remaining notes are on the crystal's structure and ground state.", "The crystal's relaxation began in space group P2_1/c with 20 atoms in the primitive cell, and ended within 0.03 Å of the higher symmetry of space group Pnma."]}, "run_times": {"this_property": ["HSE06 single point with band energies, 2 runs (20 atoms): 14 s (18 k-points, bands at 1 k-point) and 18 s (24 k-points, bands at 5 k-points) on 16 vCPUs (AMD EPYC).", "HSE06+SOC single point with band energies (20 atoms, 18 k-points, bands at 1 k-point): 1.8 min on 16 vCPUs (AMD EPYC).", "Together these used 37 vCPU-minutes."]}}